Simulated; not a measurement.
{"formula": "YTiAs", "space_group": "P4/nmm", "property": "Bader charges", "method": {"name": "r²SCAN, with Bader's analysis of the density", "program": "our DFT code", "known_error": "In our tests on over 100 crystals, our DFT code's and VASP's mean charges of an element differed by 0.01 e in the median, and by about 0.3 e at most, in perchlorates, where our DFT code's match a calculation with all the electrons."}, "notes": ["A Bader charge is not an oxidation state: in a salt it's usually smaller, and in an alloy it also counts how the atoms share the space.", "Our own script averages the atoms' charges, and gives any maximum of the density on a bond between two like atoms of a non-metal or metalloid to those atoms.", "Electrons between the atoms, as in an electride, count as an atom's unless the density has a maximum there."], "caution": "The crystal's structure or ground state is in some doubt; see the notes after the results.", "values": {"mean_charges_e": {"Y": 1.42, "Ti": 0.69, "As": -2.1}, "mean_basin_volumes_Å3": {"Y": 17.5, "Ti": 14.2, "As": 28.7}}, "structure": {"origin_choice": 2, "cell": {"a": 3.956, "c": 7.737}, "sites": [["Y", "2c", 0.25, 0.25, 0.3533], ["Ti", "2a", 0.75, 0.25, 0], ["As", "2c", 0.25, 0.25, 0.7607]], "relaxed_in": "r²SCAN", "starting_structure": "a calculated one from the Alexandria database"}, "ground_state": {"method": "r²SCAN", "program": "our DFT code", "energy_above_hull_meV_per_atom": 75, "magnetic_order": "ferromagnetic", "kind_of_order_is_decided_in_this_method": false}, "notes_on_the_results": {"notes": ["The remaining notes are on the crystal's structure and ground state.", "The magnetic order is undecided, since the lowest states are too close to rank with confidence. DFT often gives a metal weak moments that the real one lacks, so this one's may not be real."]}, "run_times": {"this_property": ["Our DFT code, r²SCAN single point with Bader charges (6 atoms, 1,024 k-points, spin-polarised): 67 s on 4 vCPUs (AMD EPYC)."]}}